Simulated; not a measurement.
{"formula": "RuI3", "space_group": "R-3", "property": "one free layer's structure and bands, and the energy to peel it off the crystal", "method": {"name": "r²SCAN+rVV10", "program": "dft", "known_error": "Layers with moments or a Hubbard U are all but untested against measurement, and in our tests of r²SCAN+rVV10 on others its exfoliation energies lay within the wide scatter of measurements for three crystals and 35% under the one measurement for a fourth, and of gapless layers only graphene has been compared, whose work function it put 0.3 eV too low."}, "notes": ["The layer's values leave out spin–orbit coupling.", "The free layer keeps the order of spins that it has within the crystal, and no other was tried.", "Without a Hubbard U, r²SCAN can turn an insulating oxide or halide with moments into a metal, so the real layer may have a gap.", "The shortest contact between the crystal's layers is I–I.", "The layer was relaxed with about 14 Å of vacuum between its images, keeping its symmetry, and wasn't tested for distortions or unstable vibrations. Its cell is converged to about 0.3% by its stress, with any steps made between relaxations in fixed cells.", "The space group and the ground state are the bulk crystal's, as are the sizes of the errors in the later notes, though their warnings about the method hold for the layer too.", "The remaining notes are on the crystal's structure and ground state.", "Without a U, r²SCAN+rVV10 can turn an insulating oxide or halide with moments into a metal.", "The magnetic orders were compared without spin–orbit coupling, which is strong on Ru, and can change which is lowest.", "r²SCAN+rVV10 can give a metal moments that are too large, or that the real one lacks, and can choose the wrong order."], "caution": "The crystal's structure or ground state is in some doubt; see the notes after the results.", "values": {"exfoliation_energy_meV_per_Å2": 16.0, "exfoliation_energy_meV_per_atom": 82, "layer_band_gap_eV": 0.0, "layer_states_at_fermi_level_per_eV_per_atom": 0.35, "layer_gap_of_one_spin_eV": 1.93, "layer_work_function_eV": 5.36, "layer_magnetic_order": "ferromagnetic", "layer_net_moment_μB_per_formula_unit": 1.0, "layer_thickness_between_outermost_nuclei_Å": 3.06, "layer_strain_when_freed_percent": 0.6, "layer_spacing_in_the_crystal_Å": 6.39, "shortest_contact_between_layers_Å": 4.03}, "structure": {"free_layer": {"layer_group_in_its_standard_setting": "p-31m", "cell": {"a": 6.909, "b": 6.909, "gamma": 120.0}, "columns": ["element", "x", "y", "height_Å", "moment_within_its_sphere_μB"], "atoms": [["Ru", 0.3333, 0.6667, 0.0, 0.65], ["Ru", 0.6667, 0.3333, 0.0, 0.65], ["I", 0.0, 0.3661, -1.528, 0.05], ["I", 0.3661, 0.0, -1.528, 0.05], ["I", 0.6339, 0.6339, -1.528, 0.05], ["I", 0.0, 0.6339, 1.528, 0.05], ["I", 0.3661, 0.3661, 1.528, 0.05], ["I", 0.6339, 0.0, 1.528, 0.05]], "relaxed_in": "r²SCAN+rVV10"}, "bulk_crystal": {"cell": {"a": 6.866, "c": 19.172}, "sites": [["Ru", "6c", 0, 0, 0.1665], ["I", "18f", 0.0014, 0.3585, 0.4211]], "relaxed_in": "r²SCAN+rVV10", "starting_structure": "a calculated one from the Alexandria database"}}, "ground_state": {"method": "r²SCAN+rVV10", "program": "dft", "energy_above_hull_meV_per_atom": 0, "magnetic_order": "ferromagnetic"}, "notes_on_the_results": {"notes": ["The layer is a half-metal, whose Fermi level lies in the gap of one spin.", "The remaining notes are on the crystal's structure and ground state.", "The Ru ions lie on a symmetry axis and, by a rough count from the net moment, may have their d level partly filled. Uniform strains that split it led to no clearly lower state, but no run started from a Jahn–Teller distortion that alternates from ion to ion. So r²SCAN+rVV10 could have missed a gap that needs such a distortion, or an order of the orbitals or charges."]}, "run_times": {"this_property": ["r²SCAN+rVV10 single point, 7 runs (8 atoms, spin-polarised): from 17 s (64 k-points, cell with vacuum) to 1.8 min (704 k-points) on 16 vCPUs (Intel Xeon), summing to 8.0 min.", "r²SCAN+rVV10 single point (8 atoms, 64 k-points, spin-polarised, cell with vacuum): 47 s on 4 vCPUs (Intel Xeon).", "r²SCAN+rVV10 relaxation in a fixed cell, 3 runs (8 atoms, 64 k-points, spin-polarised, cell with vacuum): from 20 s to 27 s (both of those: 4 steps) on 16 vCPUs (Intel Xeon), summing to 71 s.", "r²SCAN+rVV10 single point with band energies, 2 runs (8 atoms, 64 k-points, spin-polarised, cell with vacuum): 17 s (bands at 33 k-points) and 43 s (bands at 55 k-points) on 16 vCPUs.", "Together these used 2.8 vCPU-hours."]}}